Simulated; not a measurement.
{"formula": "Mg2SnNb2O8", "space_group": "C2/c", "property": "relaxed structure and formation energy", "method": {"name": "r²SCAN", "program": "dft", "known_error": "On oxides and halides in our tests, it missed measured formation enthalpies by 0.07 eV per atom and volumes by 1% on average. Its competing phases and elements may have used any of our builds. Put on one zero, their energies agreed within 0.13 meV per atom in nine of ten, but about one magnetic run in fifty ended in another state."}, "notes": ["A learned potential took the relaxation's first steps, and DFT finished it. No distortion of lower symmetry was looked for, except any that an order of spins or orbitals brings, so the crystal may be unstable against one.", "The values with spin–orbit coupling rest on a further run, with no atom moved. All the others leave it out.", "The hull is built from a list of measured and predicted phases of these elements, in the same method. Most of those were relaxed by a learned potential and then loosely by DFT, which in a few left the potential's cell as it was.", "In our tests the cohesive energies of 22 transition metals missed by 0.4 eV per atom on average, and a compound carries its elements' errors in proportion.", "A label such as O1 counts that element's sites, in the structure's order.", "Our list of phases has no other structure of this formula, so none was compared.", "The relaxed crystal is itself among the listed phases, one from the Materials Project.", "The gap in r²SCAN is typically 20 to 30% too narrow, by our tests."], "values": {"formation_energy_eV_per_atom": -2.659, "energy_above_hull_meV_per_atom": 93, "cohesive_energy_eV_per_atom": 5.91, "band_gap_eV": 2.63, "gap_is_direct": false, "least_direct_gap_eV": 2.65, "density_g_per_cm3": 4.93, "volume_Å3_per_atom": 12.47, "magnetic_order": "none", "formation_energy_with_spin_orbit_eV_per_atom": -2.656, "band_gap_with_spin_orbit_eV": 2.61, "least_direct_gap_with_spin_orbit_eV": 2.64, "dimensions_of_bonding": 3, "is_polar": false, "nearest_neighbours_Å": {"Nb–O": 1.82, "Mg–O": 2.0, "Sn–O": 2.4}, "neighbours": {"Mg": "6 O at 2.00 to 2.41 Å [MgO₆ octahedron, uneven bonds, angles 77 to 110°]", "Sn": "6 O (2 at 2.40, 2 at 2.47 and 2 at 2.49 Å) [SnO₆ octahedron, angles 75 to 116°]", "Nb": "6 O (5 at 1.82 to 2.05 and 1 at 2.46 Å) [NbO₆ octahedron, uneven bonds, angles 71 to 109°]", "O1": "1 Nb at 1.82 Å and 2 Sn at 2.40 and 2.49 Å", "O2": "2 Nb at 1.93 and 2.04 Å (115° apart) and 1 Sn at 2.47 Å", "O3": "3 Mg (1 at 2.02, 1 at 2.22 and 1 at 2.41 Å) and 2 Nb at 2.05 and 2.46 Å", "O4": "1 Nb at 1.95 Å and 3 Mg (1 at 2.00, 1 at 2.02 and 1 at 2.11 Å)"}, "shortest_distances_of_other_pairs_Å": {"Mg–Nb": 2.94, "Mg–Mg": 3.01, "Nb–Nb": 3.35, "Sn–Sn": 3.54, "Sn–Nb": 3.67}, "lowest_mixture_of_other_formulas": [{"formula": "MgNb2O6", "space_group": "Pbcn", "share_of_atoms": 0.462, "formation_energy_eV_per_atom": -2.993, "structure_is_from": "the Materials Project"}, {"formula": "Mg4Nb2O9", "space_group": "P-3c1", "share_of_atoms": 0.385, "formation_energy_eV_per_atom": -3.001, "structure_is_from": "the Materials Project"}, {"formula": "SnO2", "space_group": "P4_2/mnm", "share_of_atoms": 0.115, "formation_energy_eV_per_atom": -1.869, "structure_is_from": "the Materials Project"}, {"formula": "Sn", "share_of_atoms": 0.038}], "energy_above_that_mixture_meV_per_atom": 93}, "structure": {"cell": {"a": 20.671, "b": 5.995, "c": 5.234, "beta": 91.21}, "sites": [["Mg", "8f", 0.2314, 0.1387, 0.2453], ["Sn", "4e", 0, 0.1991, 0.25], ["Nb", "8f", 0.1269, 0.3254, 0.7281], ["O", "8f", 0.0695, 0.1159, 0.6117], ["O", "8f", 0.0834, 0.4186, 0.032], ["O", "8f", 0.1926, 0.3889, 0.4504], ["O", "8f", 0.1957, 0.1456, 0.8825]], "relaxed_in": "r²SCAN", "before_relaxation": {"source": "a calculated one from the Materials Project", "space_group": "C2/c", "cell": {"a": 20.884, "b": 6.122, "c": 5.308, "beta": 91.06}, "sites": [["Mg", "8f", 0.2302, 0.1409, 0.2442], ["Sn", "4e", 0, 0.1944, 0.25], ["Nb", "8f", 0.1273, 0.3281, 0.7336], ["O", "8f", 0.0689, 0.1223, 0.6161], ["O", "8f", 0.084, 0.4123, 0.0444], ["O", "8f", 0.1923, 0.3881, 0.4528], ["O", "8f", 0.1966, 0.1465, 0.8818]]}}, "notes_on_the_results": {"notes": ["Through its 6 O, Mg shares a face with 1 Nb, edges with 6 Mg, and corners with 6 Nb. Through its 6 O, Sn shares edges with 2 Sn, and corners with 8 Nb. Through its 6 O, Nb shares a face with 1 Mg, edges with 2 Nb, and corners with 6 Mg and 4 Sn.", "The formation energy is relative to hcp Mg, grey Sn, bcc Nb and O₂ molecules.", "No moments survive from a start with parallel spins.", "The band gap is indirect, from a point near k = (1, 0.32, 0) to a point near k = (0.5, 0.47, 0.21). The least direct gap lies at a point near k = (1, 0.32, 0). Here k is in the reciprocal axes of the conventional cell."]}, "run_times": {"relaxation_and_ground_state": ["The learned potential PET-MAD, first guess at the structure, which DFT may not use (26 atoms): 16 s on 4 vCPUs (AMD EPYC).", "r²SCAN single point, 2 runs (26 atoms): 8 s (36 k-points, spin-polarised) and 10 s (120 k-points) on 16 vCPUs (AMD EPYC).", "r²SCAN single point (26 atoms, 25 k-points): 11 s on 4 vCPUs (AMD EPYC).", "r²SCAN relaxation (26 atoms, 36 k-points, 7 steps): 11 s on 16 vCPUs (AMD EPYC).", "r²SCAN single point with band energies, 2 runs (26 atoms, 36 k-points): 8 s (bands at 28 k-points) and 12 s (bands at 75 k-points) on 16 vCPUs (AMD EPYC).", "r²SCAN+SOC single point with band energies (26 atoms, 25 k-points, bands at 12 k-points): 16 s on 16 vCPUs (AMD EPYC).", "Together these used 19 vCPU-minutes."]}}